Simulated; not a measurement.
{"formula": "ScTiNi4", "space_group": "F-43m", "property": "orbital make-up of the electronic states", "method": {"name": "r²SCAN, with Löwdin's projections of the states", "program": "our DFT code", "known_error": "In our tests on 61 crystals, our DFT code and VASP agreed within 0.05 eV on a centre and 1 point on a share nine times in ten, but another choice of orbitals often changes a share by 10 to 60% of itself, and typically moves a centre by 0.1 eV, or by 0.3 for an early metal's d and 0.7 for a metal's p."}, "notes": ["Our DFT code projects the states on free atoms' orbitals, made orthogonal by Löwdin's method, and our own script averages over energy, so counts and shares are approximate.", "A shell's centre is the mean energy of the middle 80% of its filled states, over all its element's atoms, and its marks are the means around their 10% and 90% points. Its count includes its share of the bonds, so a formally empty shell has one too.", "Energies are from the Fermi level, and states are counted down to −12 eV, or −17 for Sc 3d and Ti 3d. A shell may have gaps between its marks, so its centre is a mean and needn't be a level. Weight in a distant band can pull a mark far out, and the centre too.", "Densities of states are of both spins, and are converged to about 5%, except beside narrow peaks and in dips. Those at the Fermi level are averaged over about 0.1 eV, so beside a steep edge they take in its tail.", "The rest of the states lies in shells that aren't named, such as most elements' outer s, or in no orbital, as between the atoms. Most metals' empty p shells aren't projected on, so their neighbours' counts and shares take in part of that weight.", "The d shell of Sc is wide enough to take in part of the neighbours' states, so its weight in the filled states and at the Fermi level can be too high."], "structure": {"cell": {"a": 6.749}, "sites": [["Sc", "4a", 0, 0, 0], ["Ti", "4c", 0.25, 0.25, 0.25], ["Ni", "16e", 0.6247, 0.6247, 0.6247]], "relaxed_in": "r²SCAN", "starting_structure": "a calculated one from the Alexandria database"}, "values": {"filled_shells": {"Sc 3d": {"electrons_per_atom": 2.0, "centre_eV": -2.45, "lower_mark_eV": -4.6, "upper_mark_eV": -0.3}, "Ti 3d": {"electrons_per_atom": 2.9, "centre_eV": -2.15, "lower_mark_eV": -4.2, "upper_mark_eV": -0.3}, "Ni 3d": {"electrons_per_atom": 8.8, "centre_eV": -2.3, "lower_mark_eV": -3.8, "upper_mark_eV": -0.8}}, "states_at_the_fermi_level_per_eV_per_atom": 0.84, "mean_states_per_eV_per_atom_in_ranges_from_the_fermi_level": {"−1.5 to 0 eV": 1.45, "−0.3 to 0 eV": 0.83, "0 to 0.3 eV": 0.85, "0 to 1.5 eV": 1.2}, "shares_at_the_fermi_level_percent": {"Ni 3d": 46, "Ti 3d": 21, "Sc 3d": 12, "the rest": 22}, "states_at_the_fermi_level_per_eV_per_atom_of_its_element": {"Sc 3d": 0.59, "Ti 3d": 1.04, "Ni 3d": 0.58}}, "ground_state": {"method": "r²SCAN", "program": "our DFT code", "energy_above_hull_meV_per_atom": 78, "magnetic_order": "none"}, "notes_on_the_results": {"notes": ["Within 1.5 eV of the Fermi level the density of states, per eV and atom and averaged over about 0.1 eV, is highest (2.91) at −1.35 eV. It stays above half of that from −1.58 to −0.93 eV, which reaches beyond those 1.5 eV. Within 1.5 eV of the Fermi level it is lowest (0.41) at the upper end of that range."]}, "run_times": {"this_property": ["Our DFT code, r²SCAN single point with density of states (6 atoms, 9×9×9 k-mesh, 17×17×17 k-mesh for the density of states): 25 s on 4 vCPUs (AMD EPYC)."]}}